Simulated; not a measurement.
{"formula": "Sr6PoSe5", "space_group": "C2/m", "property": "orbital make-up of the electronic states", "method": {"name": "r²SCAN+rVV10, with Löwdin's projections of the states", "program": "our DFT code", "known_error": "In our tests on 61 crystals, our DFT code and VASP agreed within 0.05 eV on a centre and 1 point on a share nine times in ten, but another choice of orbitals often changes a share by 10 to 60% of itself, and typically moves a centre by 0.1 eV, or by 0.3 for an early metal's d and 0.7 for a metal's p."}, "notes": ["Our DFT code projects the states on free atoms' orbitals, made orthogonal by Löwdin's method, and our own script averages over energy, so counts and shares are approximate.", "A shell's centre is the mean energy of the middle 80% of its filled states, over all its element's atoms, and its marks are the means around their 10% and 90% points. Its count includes its share of the bonds, so a formally empty shell has one too.", "Energies are from the valence-band top, and states are counted down to −17 eV. A shell may have gaps between its marks, so its centre is a mean and needn't be a level. Weight in a distant band can pull a mark far out, and the centre too.", "The shares of the highest filled and the lowest empty state are means over any states that are degenerate with them. Those within 0.3 eV can differ, since a flatter band nearby can outweigh that state.", "The rest of the states lies in shells that aren't named, such as most elements' outer s, or in no orbital, as between the atoms. Most metals' empty p shells aren't projected on, so their neighbours' counts and shares take in part of that weight.", "The empty d shell of Sr is projected on for the shares, and not for the counts.", "The d shell of Sr is wide enough to take in part of the neighbours' states, so its weight in the filled states can be too high.", "These states are calculated without spin–orbit coupling, which would split Po 6p and Se 4p.", "The remaining notes are on the crystal's structure and ground state.", "Nearly all the compounds of Po from which the hull is built are copies of like elements' compounds, so a missing competing phase is likelier than usual.", "Without spin–orbit coupling, the gap in r²SCAN+rVV10 of a compound of Pb, Bi or Po can be far wider than the real one, as it is in PbTe and Bi₂Te₃.", "With spin–orbit coupling a gap in r²SCAN+rVV10 is usually too narrow, so it needn't be nearer the real one than the gap without."], "values": {"filled_shells": {"Po 6p": {"electrons_per_atom": 5.5, "centre_eV": -0.88, "lower_mark_eV": -2.2, "upper_mark_eV": -0.4}, "Se 4p": {"electrons_per_atom": 5.5, "centre_eV": -1.48, "lower_mark_eV": -2.3, "upper_mark_eV": -0.8}}, "shares_within_0.3_eV_of_the_valence_band_top_percent": {"Se 4p": 51, "Po 6p": 39, "Sr 4d": 8, "the rest": 2}, "shares_within_0.3_eV_of_the_conduction_band_bottom_percent": {"Sr 4d": 95, "Se 4p": 2, "the rest": 3}, "shares_of_the_highest_filled_state_percent": {"Se 4p": 56, "Po 6p": 40, "Sr 4d": 2, "the rest": 1}, "shares_of_the_lowest_empty_state_percent": {"Sr 4d": 98, "the rest": 2}}, "structure": {"cell": {"a": 7.771, "b": 13.453, "c": 7.763, "beta": 109.52}, "sites": [["Sr", "4i", 0.2609, 0, 0.7426], ["Sr", "8j", 0.241, 0.3264, 0.7444], ["Po", "2a", 0, 0, 0], ["Se", "2d", 0, 0.5, 0.5], ["Se", "4g", 0, 0.3333, 0], ["Se", "4h", 0, 0.1644, 0.5]], "relaxed_in": "r²SCAN+rVV10", "starting_structure": "a guess, made by putting other elements into another crystal's structure, with its cell estimated from like compounds, by learned potentials and a fit to DFT's volumes"}, "ground_state": {"method": "r²SCAN+rVV10", "program": "our DFT code", "energy_above_hull_meV_per_atom": 23, "magnetic_order": "none"}, "run_times": {"this_property": ["Our DFT code, r²SCAN+rVV10 single point with density of states, 2 runs (12 atoms, 4×4×4 k-mesh, 648-point k-mesh for the density of states): 58 to 68 s each on 16 vCPUs (Intel Xeon).", "Of these, the runs added for the analysis of the shells (methods run: r²SCAN+rVV10) used 15 vCPU-minutes.", "Of these, the runs added for the analysis of the band edges (methods run: r²SCAN+rVV10) used 18 vCPU-minutes.", "A calculation may also rest on runs that weren't added for it."]}}